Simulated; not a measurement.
{"material": "amorphous SiO₂/largely crystalline HfO₂ with an oxide layer of 50% Li and 50% Sc", "family": "dipole layers between amorphous silica and largely crystalline hafnia", "design": {"dopant": "Sc", "codopant": "Li", "share": 50}, "added_cations_1e14_per_cm2": {"Li": 3.63, "Sc": 3.63}, "method": "Learned potentials made this structure. NEP89 quenched the two films, and PET-MAD relaxed them, and then, with every mass set to 25 u, melted the middle of the stack at 5000 K, held it at 3200 K for 4.5 ps, cooled it to 1400 K in 9 ps and then to 100 K, and relaxed it. r²SCAN at 500 eV (PAW, Γ point, dipole correction) then relaxed it for up to 12 steps, towards 0.12 eV/Å. Atoms tagged 0 stayed where the potentials put them, and those tagged 2 moved as one body. The undoped stacks' and crystalline oxides' values were calculated beforehand in the DFT code, with the same PAW files. A threshold shift is the vacuum step of a blank, which is the same stack with a layer of HfO₂, less this stack's.", "check_against_measurements": "This method missed its check: for six elements, differences between mean shifts were 0.32 V off, where 0.25 was allowed and predicting no change gives 0.44. That supports a large change's direction, and not its size. The other quantities are unchecked. No measured shift was compared for Li. Measured with Sc alone, in other stacks: −0.05 V for a whole film of its oxide, with fixed charge taken out (Adachi et al., ECS Transactions 11(4), 157, 2007).", "limits": "There is no silicon channel, gate metal or fixed charge, and the layer was put at the interface by hand. The potentials have no explicit long-range electrostatics. PET-MAD's energies favour large dipoles more than r²SCAN's do, so it probably exaggerates differences between layers. The slab's free faces can set its gap. The melt's height is fixed by an assumed volume for each oxide, which the added thickness mostly repeats.", "note": "This is one small glass. Its step scatters from glass to glass by 0.6 to 1.2 V, depending on the layer, so only the mean of many is a prediction. A state's shares are as the DFT code divides it among the atoms, and another division would give other shares.", "zero_of_the_shifts": "The blank only adds HfO₂ to HfO₂, which should shift nothing, yet its vacuum step lies 0.26 ± 0.05 V from that of the stack with no layer, for an unknown cause. So the zero of these shifts is unsure by about that much, and those from the blank were mostly more negative than the measured ones.", "threshold_shift_of_all_cells_V": {"mean": -0.654, "standard_error": 0.082, "cells": 128, "mean_from_the_stack_with_no_layer": -0.389}, "r2SCAN": {"vacuum_step_hafnia_less_silica_eV": -3.734, "slab_gap_eV": 1.49, "highest_filled_state_shares": {"O": 0.93, "Si": 0.05, "Hf": 0.0, "Li": 0.03, "Sc": 0.0}, "lowest_empty_state_shares": {"O": 0.4, "Si": 0.0, "Hf": 0.6, "Li": 0.0, "Sc": 0.0}, "threshold_shift_V": 1.735, "largest_force_left_eV_per_angstrom": 0.545, "dopants": {"Li": {"effective_coordination_number": 2.72, "oxygen_bond_angstrom": 1.902, "share_of_its_oxygens_on_Si": 0.8, "share_of_its_oxygens_on_Hf": 0.2}, "Sc": {"effective_coordination_number": 3.99, "oxygen_bond_angstrom": 2.023, "share_of_its_oxygens_on_Si": 0.57, "share_of_its_oxygens_on_Hf": 0.43}}, "Si_O_Si_bridges": 42, "oxygens_on_one_Si": 12, "O_O_bonds": 0}, "HSE06_on_that_structure": {"vacuum_step_hafnia_less_silica_eV": -3.978, "slab_gap_eV": 2.445}, "structure_from_the_learned_potentials": {"cell_angstrom": [10.5, 10.5, 28.0], "elements": "O O O O Si O O Si O O O Si O O Si O O Si O O O O O O O O O O Si O Si O Si O O Si O Si O O O O Si O Si O O Si O O Si Si Si O O Si O O O O O Si Si O Si Si O Si Si Si O O O O O O O O O O O Hf Hf O Hf Hf O O O O O O O O O O O O O Hf O Hf O Hf O O O Hf O O O O Hf O O O O O Hf O Hf O Hf Hf Hf Hf Hf Hf Hf Hf O O O Hf Hf O O Hf O O O Hf O Hf O O Li Sc O Sc O Sc Li O O Li Li O O Sc", "tags": "1011110101001111001100110100100110001000100101010101011100000001010010011121111122212121112221212222221212111222111122121121111121221222222211121111111111111111", "positions_angstrom": [[1.342, 2.13, 9.74], [8.316, 8.392, 5.472], [6.003, 3.69, 11.022], [0.041, 1.042, 13.738], [2.69, 2.305, 10.631], [8.437, 5.023, 12.296], [6.318, 6.711, 5.293], [6.491, 2.271, 11.588], [1.421, 1.264, 5.547], [6.326, 1.108, 10.43], [6.534, 1.057, 5.972], [5.37, 5.598, 5.985], [4.36, 9.842, 10.477], [4.445, 5.144, 9.607], [7.887, 9.028, 11.568], [0.028, 3.61, 12.544], [9.181, 1.003, 5.613], [1.27, 0.757, 8.844], [6.328, 8.927, 11.884], [8.088, 2.458, 12.029], [0.269, 9.429, 5.748], [5.67, 9.144, 5.78], [8.472, 7.602, 12.115], [3.258, 7.411, 9.054], [2.613, 5.385, 7.588], [6.495, 6.209, 10.94], [7.86, 4.992, 8.149], [8.038, 2.604, 7.33], [5.261, 5.12, 10.97], [3.978, 0.631, 5.748], [2.709, 4.539, 6.204], [9.054, 6.244, 10.014], [3.619, 6.605, 13.14], [3.137, 3.019, 6.501], [5.168, 0.045, 8.045], [8.206, 8.943, 8.372], [1.257, 10.055, 9.872], [0.126, 0.5, 6.131], [1.202, 4.577, 5.612], [2.591, 0.856, 7.917], [4.014, 1.876, 9.775], [9.595, 8.329, 7.794], [6.825, 8.054, 6.054], [2.745, 3.803, 11.164], [2.78, 1.459, 6.416], [4.473, 10.102, 13.221], [8.992, 4.563, 5.81], [8.065, 6.273, 11.301], [10.44, 6.802, 5.819], [1.997, 6.187, 13.224], [10.389, 5.257, 6.292], [9.6, 10.238, 13.716], [3.793, 6.082, 8.429], [8.618, 10.203, 12.397], [9.352, 3.738, 10.085], [4.752, 9.204, 11.952], [3.939, 5.173, 5.316], [8.042, 10.459, 7.807], [7.034, 8.044, 7.683], [0.086, 0.824, 7.743], [4.993, 6.322, 7.386], [9.786, 8.22, 6.178], [7.77, 4.099, 6.8], [8.136, 9.062, 9.972], [9.235, 4.966, 9.019], [4.982, 0.586, 9.595], [6.305, 4.276, 6.141], [5.329, 0.082, 6.422], [9.178, 3.64, 11.707], [7.97, 1.132, 6.695], [10.423, 5.112, 7.927], [2.623, 1.358, 11.971], [0.107, 8.989, 13.564], [9.939, 3.35, 19.012], [5.805, 7.025, 22.653], [9.913, 7.055, 19.024], [4.573, 5.171, 17.029], [7.086, 3.748, 18.358], [2.812, 0.378, 15.183], [4.729, 7.005, 19.11], [8.568, 1.774, 20.89], [1.848, 8.77, 22.279], [4.434, 0.022, 21.18], [2.017, 5.073, 16.833], [9.681, 3.524, 21.18], [5.814, 5.309, 18.571], [5.846, 5.268, 20.697], [9.197, 6.785, 15.207], [7.591, 1.443, 17.556], [2.132, 1.934, 17.064], [8.247, 7.02, 22.705], [2.995, 0.021, 22.703], [3.318, 5.272, 20.891], [1.952, 3.594, 18.927], [0.554, 7.023, 22.651], [1.968, 7.046, 18.47], [5.805, 3.521, 22.654], [0.597, 8.77, 20.694], [2.995, 3.521, 22.707], [1.847, 5.271, 22.279], [8.246, 0.021, 22.703], [7.1, 8.77, 22.28], [2.52, 2.986, 14.359], [1.848, 1.769, 22.279], [4.441, 5.399, 12.389], [0.596, 5.272, 20.693], [2.045, 10.305, 18.374], [0.849, 8.677, 18.628], [8.102, 3.61, 15.345], [3.318, 1.773, 20.89], [8.57, 8.771, 20.89], [8.567, 5.272, 20.889], [8.844, 7.117, 17.11], [3.828, 7.878, 12.162], [7.512, 9.118, 17.628], [9.969, 0.103, 18.988], [8.246, 3.523, 22.706], [5.846, 1.763, 20.697], [3.254, 6.876, 16.508], [0.595, 1.762, 20.695], [3.281, 3.592, 17.416], [4.302, 8.726, 17.051], [7.098, 1.77, 22.281], [5.776, 8.624, 18.477], [3.481, 0.186, 17.0], [0.775, 5.293, 18.528], [0.759, 1.796, 18.604], [8.673, 3.338, 17.127], [4.432, 3.523, 21.183], [5.964, 1.93, 18.568], [2.995, 7.021, 22.704], [5.846, 8.769, 20.696], [5.018, 0.037, 18.892], [9.684, 0.022, 21.178], [7.098, 5.271, 22.281], [3.318, 8.771, 20.89], [0.555, 3.523, 22.649], [4.433, 7.023, 21.18], [5.805, 0.022, 22.652], [0.554, 0.022, 22.651], [9.631, 5.202, 17.299], [8.884, 10.464, 17.04], [4.623, 3.508, 19.062], [9.684, 7.022, 21.178], [5.755, 2.024, 13.011], [4.672, 1.895, 17.018], [8.401, 5.192, 14.347], [0.489, 7.308, 14.354], [6.985, 6.716, 17.82], [1.882, 4.144, 12.823], [10.088, 8.779, 17.067], [1.252, 1.7, 15.121], [7.406, 2.369, 14.082], [1.694, 7.732, 15.805], [4.07, 6.742, 14.691], [2.65, 8.87, 9.69], [1.189, 0.066, 11.683], [8.695, 10.296, 15.085], [10.114, 1.773, 16.812], [3.876, 1.376, 13.516]]}, "structure_after_r2SCAN": {"cell_angstrom": [10.5, 10.5, 28.0], "elements": "O O O O Si O O Si O O O Si O O Si O O Si O O O O O O O O O O Si O Si O Si O O Si O Si O O O O Si O Si O O Si O O Si Si Si O O Si O O O O O Si Si O Si Si O Si Si Si O O O O O O O O O O O Hf Hf O Hf Hf O O O O O O O O O O O O O Hf O Hf O Hf O O O Hf O O O O Hf O O O O O Hf O Hf O Hf Hf Hf Hf Hf Hf Hf Hf O O O Hf Hf O O Hf O O O Hf O Hf O O Li Sc O Sc O Sc Li O O Li Li O O Sc", "tags": "1011110101001111001100110100100110001000100101010101011100000001010010011121111122212121112221212222221212111222111122121121111121221222222211121111111111111111", "positions_angstrom": [[1.322, 2.106, 9.774], [8.316, 8.392, 5.472], [6.031, 3.665, 11.013], [0.128, 0.903, 13.172], [2.71, 2.575, 10.463], [8.488, 4.935, 12.226], [6.318, 6.711, 5.293], [6.58, 2.255, 11.506], [1.421, 1.264, 5.547], [6.3, 1.112, 10.368], [6.534, 1.057, 5.972], [5.37, 5.598, 5.985], [4.225, 9.987, 10.457], [4.526, 5.021, 9.483], [7.779, 8.917, 11.487], [0.09, 3.571, 12.59], [9.181, 1.003, 5.613], [1.27, 0.757, 8.844], [6.216, 8.852, 11.73], [8.193, 2.378, 11.882], [0.269, 9.429, 5.748], [5.67, 9.144, 5.78], [8.352, 7.546, 12.144], [3.328, 7.345, 9.204], [2.613, 5.385, 7.588], [6.512, 6.161, 10.914], [7.86, 4.992, 8.149], [8.038, 2.604, 7.33], [5.291, 5.088, 10.86], [3.978, 0.631, 5.748], [2.709, 4.539, 6.204], [9.067, 6.23, 10.027], [3.587, 6.621, 12.984], [3.137, 3.019, 6.501], [5.168, 0.045, 8.045], [8.206, 8.943, 8.372], [1.24, 10.084, 9.904], [0.126, 0.5, 6.131], [1.202, 4.577, 5.612], [2.591, 0.856, 7.917], [4.021, 2.014, 9.694], [9.595, 8.329, 7.794], [6.825, 8.054, 6.054], [2.489, 4.12, 10.796], [2.78, 1.459, 6.416], [4.551, 10.167, 13.129], [8.992, 4.563, 5.81], [8.073, 6.212, 11.298], [10.44, 6.802, 5.819], [1.988, 6.193, 13.167], [10.389, 5.257, 6.292], [9.638, 10.145, 13.355], [3.793, 6.082, 8.429], [8.547, 10.141, 12.18], [9.463, 3.724, 10.05], [4.678, 9.249, 11.843], [3.939, 5.173, 5.316], [8.042, 10.459, 7.807], [7.034, 8.044, 7.683], [0.086, 0.824, 7.743], [4.993, 6.322, 7.386], [9.786, 8.22, 6.178], [7.77, 4.099, 6.8], [8.118, 8.956, 9.944], [9.235, 4.966, 9.019], [4.929, 0.658, 9.542], [6.305, 4.276, 6.141], [5.329, 0.082, 6.422], [9.273, 3.587, 11.65], [7.97, 1.132, 6.695], [10.423, 5.112, 7.927], [2.76, 1.961, 12.033], [0.095, 8.858, 13.422], [10.044, 3.062, 18.528], [5.922, 6.75, 22.086], [10.006, 6.879, 18.454], [4.631, 4.902, 16.457], [7.091, 3.452, 17.79], [2.575, 0.19, 14.611], [4.734, 6.75, 18.454], [8.684, 1.498, 20.324], [1.964, 8.495, 21.712], [4.551, -0.253, 20.613], [2.035, 5.11, 16.236], [9.798, 3.248, 20.613], [5.85, 4.965, 18.015], [5.963, 4.993, 20.13], [9.531, 6.512, 14.874], [7.677, 1.143, 17.177], [2.25, 1.602, 16.561], [8.364, 6.744, 22.138], [3.112, -0.254, 22.137], [3.436, 4.997, 20.325], [2.008, 3.398, 18.148], [0.671, 6.748, 22.084], [2.072, 6.74, 18.157], [5.922, 3.246, 22.088], [0.714, 8.494, 20.127], [3.112, 3.246, 22.14], [1.964, 4.996, 21.712], [8.363, -0.254, 22.136], [7.216, 8.495, 21.714], [2.692, 3.067, 14.468], [1.965, 1.494, 21.712], [4.354, 5.376, 12.233], [0.713, 4.997, 20.126], [2.179, 10.11, 17.969], [1.031, 8.437, 17.961], [8.364, 3.309, 14.927], [3.435, 1.498, 20.324], [8.686, 8.496, 20.323], [8.684, 4.997, 20.322], [8.884, 6.885, 16.686], [3.733, 7.954, 12.101], [7.724, 8.784, 17.214], [10.112, -0.206, 18.441], [8.363, 3.248, 22.14], [5.962, 1.488, 20.13], [3.482, 6.737, 16.422], [0.712, 1.487, 20.128], [3.216, 3.422, 16.484], [4.615, 8.568, 16.519], [7.215, 1.494, 21.714], [5.939, 8.377, 17.97], [3.394, -0.21, 16.336], [0.85, 5.056, 17.988], [0.937, 1.522, 18.075], [8.768, 3.044, 16.736], [4.55, 3.247, 20.616], [5.888, 1.621, 17.923], [3.112, 6.746, 22.138], [5.963, 8.494, 20.13], [5.11, -0.237, 18.43], [9.801, -0.253, 20.611], [7.215, 4.996, 21.714], [3.435, 8.496, 20.323], [0.672, 3.248, 22.082], [4.55, 6.748, 20.614], [5.922, -0.253, 22.086], [0.671, -0.254, 22.084], [9.629, 4.933, 16.908], [8.985, 10.233, 16.634], [4.646, 3.198, 18.46], [9.801, 6.747, 20.611], [5.92, 1.994, 12.958], [4.73, 1.458, 16.261], [8.948, 4.871, 14.072], [0.736, 7.432, 14.444], [7.007, 6.425, 17.316], [1.998, 4.15, 12.618], [10.188, 8.522, 16.417], [1.193, 1.61, 14.655], [7.668, 1.954, 13.848], [2.091, 8.198, 15.976], [4.058, 6.751, 14.523], [2.45, 8.72, 9.718], [1.192, 0.522, 11.53], [8.753, 10.366, 14.706], [10.252, 1.521, 16.347], [4.081, 1.458, 13.487]]}, "run_times": ["melt and quench of 2 cells with the learned potential PET-MAD, 64 runs (160 atoms): 2,253 to 5,041 s each on 4 vCPUs (AMD EPYC, Intel Xeon).", "r²SCAN relaxation, 128 runs (160 atoms): 98 to 742 s each on 16 vCPUs (AMD EPYC, Intel Xeon).", "HSE06 single point, 4 runs (160 atoms): 437 to 565 s each on 16 vCPUs (AMD EPYC)."]}